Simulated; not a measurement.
{"formula": "TaCu3Zn2", "space_group": "P4/mmm", "property": "electric field gradients and quadrupole couplings", "method": {"name": "r²SCAN", "program": "dft", "known_error": "In our tests on 74 crystals, 83 quadrupole couplings of various elements lay typically 10% from the measured ones, and within 25% four times in five, though small ones can be far off."}, "notes": ["The gradients are for atoms at rest. Vzz is the tensor's principal value of largest size. A coupling is the size of eQVzz/h, for the isotope's tabulated quadrupole moment Q (Stone, IAEA, INDC(NDS)-0833, 2021). A site's number counts its element's sites in the structure's order.", "Spin–orbit coupling is left out, which can move the gradients at and beside Ta. In our tests it moved some heavy elements' by next to nothing, and Bi's in Bi₂Se₃ by over half."], "caution": "Some of these results are doubtful; see the notes after them.", "structure": {"cell": {"a": 2.821, "c": 9.969}, "sites": [["Ta", "1a", 0, 0, 0], ["Cu", "1d", 0.5, 0.5, 0.5], ["Cu", "2h", 0.5, 0.5, 0.187], ["Zn", "2g", 0, 0, 0.3419]], "relaxed_in": "r²SCAN", "starting_structure": "a calculated one from the Alexandria database"}, "values": {"sites": {"Ta": {"Vzz_1e21_V_per_m2": 14.6, "asymmetry": 0.0, "isotope": "181Ta", "quadrupole_coupling_size_MHz": 1120, "highest_NQR_line_MHz": 240}, "Cu1": {"Vzz_1e21_V_per_m2": 0.57, "asymmetry": 0.0, "Vzz_axis": "along c", "isotope": "63Cu", "quadrupole_coupling_size_MHz": 3.04, "highest_NQR_line_MHz": 1.52}, "Cu2": {"Vzz_1e21_V_per_m2": -0.42, "asymmetry": 0.0, "Vzz_axis": "along c", "isotope": "63Cu", "quadrupole_coupling_size_MHz": 2.22, "highest_NQR_line_MHz": 1.11}, "Zn": {"Vzz_1e21_V_per_m2": -0.48, "asymmetry": 0.0, "isotope": "67Zn", "quadrupole_coupling_size_MHz": 1.43, "highest_NQR_line_MHz": 0.429}}}, "ground_state": {"method": "r²SCAN", "program": "dft", "energy_above_hull_meV_per_atom": 53, "magnetic_order": "none"}, "notes_on_the_results": {"notes": ["At Cu1, a coarser mesh of k-points changes the gradient by 12%.", "At Cu2, a coarser mesh of k-points changes the gradient by 7%.", "By Löwdin's projections, Cu1's d orbitals hold 9.82 electrons, and dxy + dx²−y² − (dxz + dyz)/2 − dz² is 0.00, with z along the axis of Vzz; Cu2's d orbitals hold 9.72 electrons, and dxy + dx²−y² − (dxz + dyz)/2 − dz² is +0.02, with z along the axis of Vzz. These counts move charge from anions to cations, so they compare only between sites with like neighbours, and to about 0.03 electron. A positive imbalance makes Vzz more positive, but uneven p orbitals, which aren't counted, often outweigh it.", "At Ta and Zn, a coarser mesh of k-points may change the gradient by up to a quarter, or by 0.04 × 10²¹ V/m² where it is small."]}, "run_times": {"this_property": ["r²SCAN single point with electric field gradients (6 atoms, 5,120 k-points): 14 s on 16 vCPUs (AMD EPYC).", "r²SCAN single point with electric field gradients (6 atoms, 2,312 k-points): 25 s on 4 vCPUs (AMD EPYC).", "r²SCAN single point (6 atoms, 1,176 k-points): 17 s on 4 vCPUs (AMD EPYC).", "Together these used 6.5 vCPU-minutes."]}}